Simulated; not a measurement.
{"formula": "FeAl2Si2", "space_group": "C2/m", "property": "plasma frequency and Fermi velocity", "method": {"name": "r²SCAN", "program": "The DFT code and BoltzTraP2 26.3.1", "known_error": "In our tests on 28 metals, its plasma frequencies missed the measured ones by 13% in the median and were mostly too high, most of all in the magnets Fe and FeSn, at 1.7 and 2.6 times the measured."}, "notes": ["BoltzTraP2 interpolated the bands from 1129 irreducible k-points. The sums over the Fermi surface are at 300 K, without spin–orbit coupling. The plasma frequency is Drude's, unscreened. All electrons are taken to have one mean free path λ, which isn't calculated. Correlations that make electrons heavier are left out.", "The remaining notes are on the crystal's structure and ground state.", "r²SCAN puts the magnetic metals Cr, Fe and Co too low in energy beside many of their compounds, so one that has been made can seem unstable, most of all where that element is among its competing phases."], "caution": "The crystal's structure or ground state is in some doubt; see the notes after the results.", "structure": {"cell": {"a": 8.459, "b": 3.655, "c": 11.554, "beta": 128.71}, "sites": [["Fe", "4i", 0.1187, 0, 0.3098], ["Al", "4i", 0.4271, 0, 0.8448], ["Al", "4i", 0.4095, 0, 0.3163], ["Si", "4i", 0.1942, 0, 0.9104], ["Si", "4i", 0.1787, 0, 0.5376]], "relaxed_in": "r²SCAN", "starting_structure": "a calculated one from the Alexandria database"}, "values": {"plasma_frequency_eV": 3.69, "rms_fermi_velocity_1e5_m_per_s": 5.26, "resistivity_times_mean_free_path_1e-16_ohm_m2": 20.0, "lowest_plasma_frequency_eV": 3.16, "highest_plasma_frequency_eV": 3.99, "resistivity_times_mean_free_path_along_best_axis_1e-16_ohm_m2": 16.7, "resistivity_times_mean_free_path_along_worst_axis_1e-16_ohm_m2": 27.8}, "ground_state": {"method": "r²SCAN", "program": "dft", "energy_above_hull_meV_per_atom": 57, "magnetic_order": "none"}, "notes_on_the_results": {"notes": ["The plasma frequency is 3.99 eV at 4° from the normal to the ab plane, 3.87 along b and 3.16 at 4° from a, with a root mean square of 3.69. On their own k-mesh, these sums have 0.26 states per eV and atom at the Fermi level.", "The resistivity times λ is 16.7 × 10⁻¹⁶ Ω m² normal to the ab plane, 18.5 along b and 27.8 along a, with a harmonic mean of 20.0.", "The remaining notes are on the crystal's structure and ground state.", "The crystal's relaxation moved far from the starting structure."]}, "run_times": {"this_property": ["r²SCAN single point with band energies, 5 runs (10 atoms, 384 k-points): from 34 s (bands at 148 k-points) to 2.7 min (bands at 432 k-points) on 4 vCPUs (Intel Xeon), summing to 6.9 min.", "BoltzTraP2, band interpolation and Boltzmann transport, 3 runs (10 atoms, 4 bands): from 8 s (432 irreducible k-points) to 11 s (1,129 irreducible k-points) on 4 vCPUs, summing to 28 s.", "Together these used 29 vCPU-minutes."]}}